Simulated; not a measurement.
{"what": "The least recoil energy that knocks F off a surface, as in sputtering and in the ion step of plasma atomic layer etching", "surface": "bare amorphous InGaZnO₄, then modified (O replaced by 2 F: 1 in the cell, or 0.9 per nm²)", "kick": "It's given to the F atom, along the outward normal.", "series": "Other records change the material, its ending, the modifier, its coverage, the kicked atoms or the angle.", "method": "Born–Oppenheimer molecular dynamics in plane-wave PAW DFT, with r²SCAN in VASP, a cutoff of 400 eV and no dipole correction. It has Γ alone, Gaussian smearing of 0.08 eV, whose free energy it follows, and the PAW files F, Ga_d, H, In_d, O and Zn.", "search": "The kicked atoms are given one common velocity, and the rest start still, at 0 K. Velocity Verlet moves them on VASP's forces, with no thermostat and a time step that keeps each move under about 0.1 Å. As bonds stretch, the electrons are solved again from spin-polarised starts, and a lower state is taken. A trial near the threshold then goes back to about where that state became the lower. The energy that it still gains is added to the outward motion of the kicked atoms and their ligands. A trial ends once the leading atom has turned back, or has come clear, with whatever it carries, by 2.5 Å more than the covalent radii's sum and at least 4 Å, or by 0.8 Å less once it's over the whole slab and pulled by under 0.2 eV/Å. One that does neither in 1.6 ps or 700 steps, or that nears the slab's next image, counts as not leaving. One that is clear counts as leaving if it has energy to spare. That is its kinetic energy along the normal, less the binding that remains and the numerical drift of the total energy, of which a hot molecule, or one with atoms that weren't kicked, is charged only its rise's share. The binding comes from the slab and the fragment calculated apart, each neutral and as it stands. Kicks are tried until one that takes it off and one that doesn't lie within 6%. That assumes that a stronger kick never does less, which can fail where the atom runs into others or can take them with it. Where that seemed likely, a weaker kick was tried too.", "limits": "This is one site and one direction, and counts only the first flight. What leaves is taken to be neutral, and the electrons stay in their lowest state that was found. Their total spin is free to change, which a real flight may be too quick for, and would then cost more. There are no vibrations, which would spread the threshold, and no spin–orbit coupling, which would lower it for a heavy open-shell atom. It isn't the ion energy at which sputtering begins, since an ion passes on only part of its energy, and that has to be turned outwards.", "check_against_measurements": "Three thresholds in r²SCAN were checked against electron-beam damage. A threshold's largest part is the energy to free an atom, which was checked by 24 elements' cohesive energies, without zero-point or spin–orbit terms. In r²SCAN those are a mean of 0.36 eV (6%) off, and the differences between elements 0.51 eV (25%), of which 94% have the right sign. The three thresholds meet the marks that were set beforehand, and those differences miss theirs, of 20%. Neither check has a surface of this sort, so it's unchecked.", "slab": "Ga₁₂In₁₂Zn₁₂F₂H₆O₅₀, over 116 Å². The slab was cut from a glass that the learned potential PET-MAD-S 1.6 quenched from the melt, and that r²SCAN+rVV10 relaxed to zero stress. Its lower part is held, and carries three split water molecules. That potential placed the water, and annealed the slab, and r²SCAN+rVV10 then chose among several forms. Of the surface before its modification: This is one patch of 1.2 nm² of one glass, whose sites differ from each other and from other patches'. The modified layer is the lowest, in r²SCAN+rVV10 in our DFT code, of those that learned potentials proposed after 4,931 trial structures. A plasma leaves a layer that is less ordered, and often thicker. Its lattice is r²SCAN+rVV10's, from our DFT code. Its free atoms were relaxed in r²SCAN in VASP, to a largest force of 0.04 eV/Å.", "threshold_in_r²SCAN": {"eV": 12.2, "between_eV": [11.74, 12.39], "found": "where the spare energy vanishes, by interpolation", "the_F_leaves_just_above_it_as": "F", "ratio_to_the_frozen_removal_energy": 2.24, "note": "After a kick of 11.74 eV, F comes clear, but too slowly along the normal to get away. It then still has 1.0 eV of sideways motion, and wasn't followed further, so it might bounce off, and a kick under this threshold remove it in the end."}, "the_kicked_atoms": {"about": "In r²SCAN, before the kick. Bonds are judged by distance, up to 1.25 times the covalent radii's sum, but none is counted between a compound's cations, and only one for an H on a non-metal. Bader's charges scatter by about 0.1 e between like atoms.", "kicked_mass_Da": 19.0, "depth_of_the_F_under_the_highest_atom_Å": 2.81, "bonds_to_the_rest_Å": {"F–In": [2.19], "F–Zn": [2.04], "F–Ga": [2.18]}, "in_the_way": "Going straight, a kicked F would pass 1.38 Å from Zn 80. They're 2.04 Å apart at rest, and their covalent radii sum to 1.79. So it probably has to squeeze past, and the threshold may not be a measure of its bonds alone.", "Bader_charges_e": {"the_kicked_F": -0.79, "mean_of_the_atoms_that_hold_it": {"Ga": 1.93, "In": 1.97, "Zn": 1.31}}, "the_slab's_gap_on_these_k_points_eV": 1.98}, "frozen_removal_energy": {"about": "The energy to take the kicked atoms far away with every atom frozen, theirs and the slab's, as single points on the r²SCAN structure. The slab and the free atoms are each neutral, and each the lowest that a few starting spins led to. The other methods start from r²SCAN's electronic states, and only rVV10 has long-range dispersion. Nothing relaxes, so it's more than a desorption energy.", "eV": {"r²SCAN": 5.45, "r²SCAN+rVV10": 5.54, "PBEsol": 5.36, "RPBE": 4.65, "HSE06": 5.26}, "the_methods": "agree that it costs energy", "spread_eV": 0.89, "spread_%_of_r²SCAN's": 16.4, "moments_in_r²SCAN_μB": {"free F": 1, "the slab that is left": 0.99}}, "trials_in_r²SCAN": [{"kick_eV": 7.933, "outcome": "the F turned back", "after_fs": 242, "steps_calculated": 104, "highest_rise_Å": 3.22, "drift_of_the_total_energy_%_of_the_kick": 4.5}, {"kick_eV": 9.916, "outcome": "the F turned back", "after_fs": 187, "steps_calculated": 92, "highest_rise_Å": 4.41, "gained_by_changes_of_spin_state_eV": 0.01, "drift_of_the_total_energy_%_of_the_kick": 1.1}, {"kick_eV": 11.74, "outcome": "F comes clear, but would fall back", "after_fs": 115, "steps_calculated": 82, "highest_rise_Å": 4.82, "kinetic_energy_along_the_normal_eV": 0.66, "binding_that_remains_eV": 0.93, "spare_eV": -0.33, "gained_by_changes_of_spin_state_eV": 0.03, "drift_of_the_total_energy_%_of_the_kick": 0.5}, {"kick_eV": 12.39, "outcome": "F leaves", "after_fs": 106, "steps_calculated": 83, "highest_rise_Å": 4.94, "kinetic_energy_along_the_normal_eV": 0.98, "binding_that_remains_eV": 0.79, "spare_eV": 0.13, "gained_by_changes_of_spin_state_eV": 0.03, "drift_of_the_total_energy_%_of_the_kick": 0.5}], "the_slowest_flight_that_left": {"about": "In r²SCAN, after the kick of 12.39 eV. The rise, the kinetic energy and the pull are along the normal, for the centre of mass of the kicked atoms with any ligands that hung on them, less any that have broken away. Their moment is that within the PAW spheres, which hold only part of it.", "columns": ["fs", "rise_Å", "kinetic_energy_eV", "the_cell's_potential_energy_eV", "pull_back_eV_per_Å", "moment_μB"], "rows": [[4.88, 0.54, 10.94, 1.43, 6.31, 0.0], [10.47, 1.06, 6.1, 4.63, 9.9, 0.0], [17.95, 1.55, 3.37, 2.51, 1.63, 0.0], [26.06, 2.0, 2.77, 3.37, 1.65, 0.0], [37.21, 2.54, 1.85, 5.21, 1.49, 0.0], [50.19, 3.05, 1.3, 5.63, 0.65, 0.0], [63.53, 3.52, 1.19, 5.61, 0.15, 0.34], [78.18, 4.02, 1.11, 7.09, 0.22, 0.43], [93.82, 4.54, 1.02, 7.76, 0.11, 0.48]], "hardest_pull_eV_per_Å": 10.57, "at_a_rise_of_Å": 0.89, "as_F_comes_clear": {"angle_from_the_normal_deg": 50, "kinetic_energy_of_its_sideways_motion_eV": 1.42, "kinetic_energy_of_the_slab_eV": 1.92, "largest_move_of_an_atom_of_the_slab_Å": 1.11}}, "least_energy_of_a_particle_that_could_give_the_kick": {"about": "By the kinematics of one elastic head-on collision, from the r²SCAN threshold. They hold only for one direct hit from behind the atom, as by an electron that has crossed a thin foil, and aren't thresholds for a plasma's ions.", "an_ion_eV": {"He": 21.2, "Ne": 12.2, "Ar": 14.0, "Kr": 20.3, "Xe": 27.6}, "an_electron_keV": 96.6}, "tests_of_the_method": {"The frozen removal energy in r²SCAN on a shifted 2×2 mesh": {"eV": 5.68, "difference_eV": 0.23, "difference_%": 4.3}}, "structure": {"about": "In Å, with atoms counted from 0.", "cell": [[10.829, 0.0, 0.0], [0.318, 10.751, 0.0], [0.0, 0.0, 25.2]], "symbols": ["O", "O", "Zn", "Zn", "O", "In", "In", "O", "O", "O", "Zn", "O", "O", "In", "Ga", "Ga", "O", "O", "O", "O", "O", "Zn", "O", "In", "In", "O", "O", "O", "O", "In", "O", "In", "Zn", "O", "Ga", "Zn", "In", "O", "Zn", "O", "O", "H", "H", "O", "H", "H", "O", "H", "H", "In", "O", "O", "O", "O", "Ga", "O", "O", "Zn", "O", "O", "Ga", "O", "O", "O", "O", "Ga", "Ga", "In", "Zn", "Zn", "In", "In", "Ga", "O", "O", "O", "O", "Ga", "O", "O", "Zn", "O", "Zn", "O", "O", "O", "O", "O", "Ga", "Ga", "Ga", "O", "F", "F"], "positions": [[8.868, 9.608, 3.05], [4.489, 2.702, 5.114], [3.717, 7.121, 3.902], [6.086, 3.032, 4.03], [6.423, 4.947, 3.963], [3.377, 4.463, 5.578], [2.622, 1.39, 5.402], [1.716, 3.176, 5.243], [3.888, 10.652, 4.162], [0.259, 7.92, 5.051], [0.766, 6.134, 4.088], [2.601, 5.678, 4.016], [10.501, 5.272, 5.447], [7.698, 0.346, 4.124], [4.83, 9.322, 5.173], [9.493, 8.29, 4.071], [5.386, 7.717, 4.442], [3.435, 8.628, 6.243], [8.09, 4.944, 6.619], [6.345, 10.305, 5.376], [8.415, 7.617, 5.45], [1.709, 9.127, 5.236], [9.246, 10.39, 5.787], [6.727, 6.307, 5.645], [10.23, 7.105, 6.838], [7.258, 2.042, 5.269], [2.184, 5.177, 7.183], [3.678, 0.929, 7.12], [9.913, 2.411, 6.734], [0.573, 3.853, 6.89], [4.987, 5.459, 6.582], [7.68, 9.351, 6.783], [4.381, 7.154, 7.381], [0.994, 0.127, 5.881], [10.218, 0.599, 6.681], [8.079, 2.971, 6.749], [5.629, 1.426, 6.6], [6.286, 7.765, 7.385], [2.419, 8.978, 7.968], [6.467, 2.804, 7.964], [10.09, 6.826, 2.95], [9.985, 6.903, 2.0], [9.552, 5.044, 5.396], [6.706, 1.677, 2.732], [6.159, 1.301, 2.038], [6.772, 5.285, 3.134], [2.513, 8.651, 3.381], [1.832, 8.44, 2.737], [3.297, 10.146, 3.561], [2.277, 5.456, 9.229], [0.588, 8.487, 7.908], [3.251, 7.337, 8.909], [10.411, 5.494, 8.181], [7.119, 5.664, 9.17], [10.222, 9.257, 9.087], [8.813, 8.291, 8.223], [6.534, 0.061, 8.033], [5.651, 4.558, 8.299], [2.858, 10.266, 9.314], [1.491, 2.402, 8.421], [2.932, 1.253, 8.785], [9.971, 0.314, 8.562], [4.195, 4.617, 9.627], [4.291, 1.735, 9.977], [8.973, 3.399, 9.312], [8.661, 4.988, 8.424], [7.123, 7.527, 9.157], [6.345, 1.187, 9.7], [3.88, 8.403, 10.419], [9.014, 0.132, 11.417], [1.985, 2.984, 12.107], [10.661, 2.096, 9.674], [4.692, 3.373, 10.891], [7.421, 7.908, 13.101], [8.342, 7.82, 10.634], [1.188, 1.389, 11.214], [10.461, 6.839, 12.662], [8.253, 3.411, 11.052], [7.441, 10.645, 11.253], [1.045, 4.217, 10.622], [0.848, 8.076, 11.899], [9.354, 1.981, 11.45], [1.918, 10.349, 11.044], [3.848, 3.495, 12.487], [6.503, 2.926, 10.982], [5.781, 8.373, 10.297], [8.918, 5.001, 11.757], [10.667, 9.579, 10.895], [8.625, 6.859, 12.217], [7.017, 8.88, 11.593], [10.801, 5.252, 11.729], [2.599, 8.757, 11.81], [0.906, 6.697, 10.395], [0.605, 4.163, 13.209]], "held_atoms": [0, 1, 2, 3, 4, 5, 6, 7, 8, 9, 10, 11, 12, 13, 14, 15, 16, 17, 18, 19, 20, 21, 22, 23, 24, 25, 26, 27, 28, 29, 30, 31, 32, 33, 34, 35, 36, 37, 38, 39, 40, 41, 42, 43, 44, 45, 46, 47, 48], "kicked_atoms": [92], "direction_of_the_kick": [0, 0, 1], "moves_of_over_0.2_Å_by_the_end_of_the_trial_at_12.39_eV": {"O 59": [0.07, 0.21, 0.11], "In 70": [0.06, 0.22, 0.1], "O 73": [-0.28, -0.01, -0.05], "O 75": [0.14, 0.21, -0.15], "O 76": [-0.31, 0.36, -0.49], "O 79": [0.43, 0.72, 0.73], "Zn 80": [-0.17, 0.42, 0.71], "O 83": [0.09, -0.77, -0.12], "O 86": [-0.12, -0.06, 0.44], "Ga 88": [-0.2, -0.01, 0.07], "Ga 90": [-0.18, -0.15, 0.76], "O 91": [-0.26, 0.05, -0.01], "F 92": [3.83, -2.98, 4.94], "F 93": [-0.54, -0.66, 0.03]}}, "run_times": ["r²SCAN relaxation in VASP (94 atoms): 1,191 s on 16 vCPUs (Intel Xeon).", "single point in VASP (r²SCAN), 6 runs (93 to 94 atoms): 164 to 1,600 s each on 16 vCPUs (AMD EPYC, Intel Xeon).", "single points of a free atom or molecule in VASP, in several spin states (r²SCAN) (1 atoms): 45 s on 16 vCPUs (AMD EPYC).", "a leg of a r²SCAN trajectory in VASP, 17 runs (94 atoms): 2,046 to 5,336 s each on 16 vCPUs (AMD EPYC, Intel Xeon).", "single points in VASP (r²SCAN, r²SCAN+rVV10, PBEsol, RPBE), 2 runs (93 to 94 atoms): 465 to 793 s each on 16 vCPUs (AMD EPYC, Intel Xeon).", "single points of a free atom or molecule in VASP, in several spin states (r²SCAN, r²SCAN+rVV10, PBEsol, RPBE) (1 atoms): 59 s on 16 vCPUs (AMD EPYC).", "r²SCAN single point in VASP, with Bader's charges by critic2 (94 atoms): 271 s on 16 vCPUs (AMD EPYC).", "single points in VASP (r²SCAN, HSE06), 2 runs (93 to 94 atoms): 824 to 1,752 s each on 16 vCPUs (AMD EPYC, Intel Xeon).", "single points of a free atom or molecule in VASP, in several spin states (r²SCAN, HSE06) (1 atoms): 47 s on 16 vCPUs (AMD EPYC)."]}